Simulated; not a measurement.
{"formula": "NiBi3", "space_group": "Im-3", "property": "relaxed structure and formation energy", "method": {"name": "r²SCAN+rVV10", "program": "dft"}, "notes": ["A learned potential took the relaxation's first steps, and DFT finished it. No distortion of lower symmetry was looked for, except any that an order of spins or orbitals brings, so the crystal may be unstable against one.", "The values with spin–orbit coupling rest on a further run, with no atom moved. All the others leave it out. In our tests on four compounds of Pb, formation energies lay 0.12 eV per atom below measured enthalpies on average without the coupling, and 0.03 below with it.", "The hull is built from a list of measured and predicted phases of these elements, in the same method. Most of those were relaxed by a learned potential and then loosely by DFT, which in a few left the potential's cell as it was.", "In our tests the cohesive energies of 22 transition metals missed by 0.4 eV per atom on average, and a compound carries its elements' errors in proportion.", "Without spin–orbit coupling, which lowers free atoms of Tl, Pb, Bi and Po, the cohesive energy is too high.", "The formation energy is relative to ferromagnetic fcc Ni and rhombohedral Bi."], "values": {"formation_energy_eV_per_atom": 0.013, "energy_above_hull_meV_per_atom": 15, "cohesive_energy_eV_per_atom": 3.12, "band_gap_eV": 0.0, "states_at_fermi_level_per_eV_per_atom": null, "unenhanced_sommerfeld_coefficient_mJ_per_K2_per_mol_of_atoms": null, "density_g_per_cm3": 10.52, "volume_Å3_per_atom": 27.06, "magnetic_order": "none", "formation_energy_with_spin_orbit_eV_per_atom": 0.058, "band_gap_with_spin_orbit_eV": 0.0, "states_at_fermi_level_with_spin_orbit_per_eV_per_atom": null, "dimensions_of_bonding": 3, "is_polar": false, "nearest_neighbours_Å": {"Ni–Bi": 2.64}, "neighbours": {"Ni": "6 Bi at 2.64 Å [octahedron, angles 86 to 94°]", "Bi": "2 Ni at 2.64 Å (129° apart) and 2 Bi at 3.08 and 3.24 Å"}, "lowest_mixture_of_other_formulas": [{"formula": "NiBi2", "space_group": "Pnnm", "share_of_atoms": 0.75, "formation_energy_eV_per_atom": -0.003, "structure_is_by_analogy": true}, {"formula": "Bi", "share_of_atoms": 0.25}], "energy_above_that_mixture_meV_per_atom": 15}, "measured": ["Measured on Bi3Ni (orthorhombic, Pnma): band gap 0 eV (a metal, no gap).", "Measured on NiBi3 (Pnma): band gap 0 eV (a metal, no gap).", "Measured on Bi3Ni (Pnma): density 10.9 g/cm³ (single crystal, X-ray density, X-ray diffraction).", "Measured on NiBi3 (Pnma): formation enthalpy -8.001 kJ/mol (298.15 K, solution calorimetry in liquid Bi)."], "structure": {"cell": {"a": 9.532}, "sites": [["Ni", "8c", 0.25, 0.25, 0.25], ["Bi", "24g", 0, 0.1617, 0.33]], "relaxed_in": "r²SCAN+rVV10", "before_relaxation": {"source": "a guess, made by putting other elements into another crystal's structure, and relaxing or resizing it with learned potentials", "space_group": "Im-3", "cell": {"a": 9.586}, "sites": [["Ni", "8c", 0.25, 0.25, 0.25], ["Bi", "24g", 0, 0.1619, 0.3316]]}}, "notes_on_the_results": {"notes": ["Another structure of this formula, one from the Materials Project in space group Pnma, lies 2 meV per atom below the crystal, which counts as a tie, and its volume is about 3% smaller.", "The relaxed crystal is itself among the listed phases, one built by analogy with a form of NiSb₃.", "No lower state came from starting with parallel or opposed spins.", "No value is given for the states at the Fermi level or the Sommerfeld coefficient, since the k-mesh may be too coarse for them."], "on_the_method": {"known_error": "On compounds with a large volume per atom in our tests, it missed measured formation enthalpies by 0.06 eV per atom and volumes by 1.7% on average. Its competing phases and elements may have used any of our builds. Put on one zero, their energies agreed within 0.13 meV per atom in nine of ten, but about one magnetic run in fifty ended in another state."}}, "run_times": {"relaxation_and_ground_state": ["The learned potential PET-OMat, first guess at the structure, which DFT may not use (16 atoms): 8 s on 4 vCPUs (AMD EPYC).", "r²SCAN+rVV10 single point, 3 runs (16 atoms): from 18 s (3×3×3 k-mesh, spin-polarised) to 20 s (108 k-points, light settings) on 4 vCPUs (Intel Xeon), summing to 56 s.", "r²SCAN+rVV10 single point, 7 runs: from 7 s (16 atoms, 6×6×6 k-mesh) to 43 s (32 atoms, 54 k-points, spin-polarised, light settings) on 16 vCPUs (Intel Xeon), summing to 2.5 min.", "r²SCAN+rVV10 relaxation (16 atoms, 5×5×5 k-mesh, 5 steps): 12 s on 16 vCPUs (Intel Xeon).", "r²SCAN+rVV10 single point with band energies (16 atoms, 5×5×5 k-mesh, bands at 35 k-points): 24 s on 16 vCPUs (Intel Xeon).", "r²SCAN+rVV10 single point with density of states (16 atoms, 4×4×4 k-mesh, 8×8×8 k-mesh for the density of states): 13 s on 16 vCPUs (Intel Xeon).", "r²SCAN+rVV10+SOC single point with density of states (16 atoms, 4×4×4 k-mesh, 8×8×8 k-mesh for the density of states): 40 s on 16 vCPUs (Intel Xeon).", "Together these used 68 vCPU-minutes."]}}